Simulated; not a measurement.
{"formula": "NiBe", "space_group": "Pm-3m", "property": "shifts of the vibrations at Γ with pressure", "method": {"name": "harmonic modes at Γ, from force constants by perturbation theory in r²SCAN, in cells with 2% less and more volume, with the shape and atoms relaxed", "program": "The DFT code, with our own scripts for the modes and their slopes", "known_error": "In our only test on a metal, Sb, the slope was nearly twice the measured one, while in 14 insulators without moments, half of 62 measured slopes, all under 10 cm⁻¹ per GPa, were met within 0.4."}, "notes": ["A Grüneisen parameter is −d ln ν/d ln V, and a slope is that times the frequency over the bulk modulus, both at zero pressure and 0 K.", "In our tests on 20 non-magnetic metals in r²SCAN, 1.5 times the k-points along each axis changed the highest line's Grüneisen parameter by 3% or less in 18, and by 10 and 14% in the other two.", "In our tests, two codes' Grüneisen parameters differed by up to 0.15 for lines above 170 cm⁻¹, and mostly by up to 0.4 for those from 90 to 150, and none under 90 was compared.", "The k-points can move a metal's low modes far: in our tests a denser mesh raised one by half in one metal, and made a large imaginary one real in another."], "caution": "Some of these results are doubtful; see the notes after them.", "values": {"highest_mode_slope_cm-1_per_GPa": 3.9, "highest_mode_gruneisen_parameter": 1.54, "least_gruneisen_parameter_of_modes_from_50_cm-1": 1.54, "modes": [{"frequency_cm-1": 503, "symmetry": "T1u", "allowed_in": "infrared", "gruneisen_parameter": 1.54, "slope_cm-1_per_GPa": 3.9, "kinetic_energy_and_motion": "Be 87%"}], "bulk_modulus_GPa": 197}, "structure": {"cell": {"a": 2.588}, "sites": [["Ni", "1a", 0, 0, 0], ["Be", "1b", 0.5, 0.5, 0.5]], "relaxed_in": "r²SCAN", "starting_structure": "a calculated one from the Materials Project"}, "ground_state": {"method": "r²SCAN", "program": "dft", "energy_above_hull_meV_per_atom": 0, "magnetic_order": "none"}, "notes_on_the_results": {"notes": ["If it's really a metal, free electrons largely hide the infrared lines.", "A separate calculation of its harmonic spectrum, by frozen waves, found no imaginary mode at its own wavevectors."]}, "run_times": {"this_property": ["r²SCAN relaxation in a fixed cell, 3 runs (2 atoms, 11,664 k-points, 1 step): 7 to 9 s each on 4 vCPUs (Intel Xeon), summing to 25 s.", "r²SCAN DFPT Γ-point phonons with their ground state, 3 runs (2 atoms, 11,664 k-points): 14 to 17 s each on 16 vCPUs (Intel Xeon), summing to 47 s.", "Together these used 14 vCPU-minutes."]}}